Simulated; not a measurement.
{"material": "amorphous SiO₂/largely crystalline HfO₂ with an oxide layer of 75% Ga and 25% Mo", "family": "dipole layers between amorphous silica and largely crystalline hafnia", "design": {"dopant": "Mo", "codopant": "Ga", "share": 75}, "added_cations_1e14_per_cm2": {"Ga": 5.44, "Mo": 1.81}, "method": "Learned potentials made this structure. NEP89 quenched the two films, and PET-MAD relaxed them, and then, with every mass set to 25 u, melted the middle of the stack at 5000 K, held it at 3200 K for 4.5 ps, cooled it to 1400 K in 9 ps and then to 100 K, and relaxed it. r²SCAN at 500 eV (PAW, Γ point, dipole correction) then relaxed it for up to 12 steps, towards 0.12 eV/Å. Atoms tagged 0 stayed where the potentials put them, and those tagged 2 moved as one body. The undoped stacks' and crystalline oxides' values were calculated beforehand in the DFT code, with the same PAW files. A threshold shift is the vacuum step of a blank, which is the same stack with a layer of HfO₂, less this stack's.", "check_against_measurements": "This method missed its check: for six elements, differences between mean shifts were 0.32 V off, where 0.25 was allowed and predicting no change gives 0.44. That supports a large change's direction, and not its size. The other quantities are unchecked. No measured shift was compared for Ga. No measured shift was compared for Mo.", "limits": "There is no silicon channel, gate metal or fixed charge, and the layer was put at the interface by hand. The potentials have no explicit long-range electrostatics. PET-MAD's energies favour large dipoles more than r²SCAN's do, so it probably exaggerates differences between layers. The slab's free faces can set its gap. The melt's height is fixed by an assumed volume for each oxide, which the added thickness mostly repeats.", "note": "This is one small glass. Its step scatters from glass to glass by 0.6 to 1.2 V, depending on the layer, so only the mean of many is a prediction. A state's shares are as the DFT code divides it among the atoms, and another division would give other shares.", "zero_of_the_shifts": "The blank only adds HfO₂ to HfO₂, which should shift nothing, yet its vacuum step lies 0.26 ± 0.05 V from that of the stack with no layer, for an unknown cause. So the zero of these shifts is unsure by about that much, and those from the blank were mostly more negative than the measured ones.", "threshold_shift_of_all_cells_V": {"mean": 0.204, "standard_error": 0.068, "cells": 126, "mean_from_the_stack_with_no_layer": 0.467}, "r2SCAN": {"vacuum_step_hafnia_less_silica_eV": -3.005, "slab_gap_eV": 0.379, "highest_filled_state_shares": {"O": 0.95, "Si": 0.05, "Hf": 0.0, "Ga": 0.0, "Mo": 0.0}, "lowest_empty_state_shares": {"O": 0.4, "Si": 0.0, "Hf": 0.06, "Ga": 0.0, "Mo": 0.54}, "threshold_shift_V": 1.38, "largest_force_left_eV_per_angstrom": 0.074, "dopants": {"Ga": {"effective_coordination_number": 3.62, "oxygen_bond_angstrom": 1.835, "share_of_its_oxygens_on_Si": 0.55, "share_of_its_oxygens_on_Hf": 0.6}, "Mo": {"effective_coordination_number": 3.89, "oxygen_bond_angstrom": 1.786, "share_of_its_oxygens_on_Si": 0.0, "share_of_its_oxygens_on_Hf": 0.88}}, "Si_O_Si_bridges": 43, "oxygens_on_one_Si": 11, "O_O_bonds": 0}, "structure_from_the_learned_potentials": {"cell_angstrom": [10.5, 10.5, 29.0], "elements": "O Si O O O O O O O O O O O Si Si Si O O Si Si O O O O Si Si O Si Si O Si O Si O O O O Si O Si Si O O O Si O O O O O Si O O O O O O O Si O Si O Si O O Si Si Si Si O O O O Hf O O O Hf O O O Hf O O Hf O O Hf Hf O O Hf O O O O Hf O O O O Hf Hf O Hf O Hf Hf O Hf O O O Hf O O Hf O O Hf O O O Hf Hf O Hf O O O O Hf Hf O O Hf O O O O O Hf O O Ga O O Mo O O O O Ga O O O O Mo Ga O O Ga Ga O O Ga O", "tags": "10011000111011110011001000001110011011000111110101101001111000011100110012112122211122112221111112212122222121121222112122112111221221122111222111111111111111111111111", "positions_angstrom": [[7.464, 9.167, 12.08], [8.002, 7.991, 6.099], [7.133, 3.147, 7.47], [7.973, 6.484, 9.508], [9.646, 2.913, 10.588], [8.863, 3.274, 5.562], [6.727, 7.056, 5.712], [1.797, 2.548, 8.549], [9.791, 5.117, 12.321], [3.284, 4.521, 10.653], [0.819, 4.326, 9.736], [3.029, 1.208, 6.635], [9.787, 8.058, 12.602], [6.163, 10.124, 12.004], [0.416, 2.935, 14.67], [2.564, 7.421, 14.467], [7.755, 9.486, 5.437], [6.931, 1.698, 5.213], [4.726, 4.599, 11.321], [2.266, 7.958, 11.248], [6.109, 5.636, 7.845], [7.339, 0.576, 7.574], [1.019, 1.359, 10.429], [2.779, 5.827, 8.451], [5.842, 5.8, 6.258], [6.678, 1.872, 8.34], [9.803, 2.257, 8.018], [6.895, 0.259, 6.015], [4.706, 8.992, 9.532], [3.971, 0.669, 15.258], [9.461, 3.554, 12.036], [10.271, 7.116, 8.23], [10.006, 3.238, 6.699], [1.35, 9.236, 10.976], [4.616, 5.179, 12.828], [5.298, 10.439, 6.017], [5.725, 5.549, 10.475], [6.806, 2.454, 11.408], [10.113, 4.796, 7.145], [2.876, 5.554, 6.851], [8.895, 7.682, 8.889], [7.106, 2.025, 9.879], [7.828, 3.403, 12.216], [5.388, 10.046, 10.599], [9.064, 9.12, 11.649], [1.987, 0.426, 12.809], [8.03, 8.326, 7.684], [5.334, 3.108, 11.423], [1.516, 6.285, 6.266], [5.174, 9.914, 13.343], [0.937, 0.228, 11.537], [4.183, 9.732, 8.183], [6.715, 1.105, 12.314], [0.881, 2.665, 6.05], [4.234, 6.1, 6.127], [9.141, 8.747, 10.071], [2.66, 7.87, 12.892], [1.655, 6.563, 10.77], [2.091, 5.267, 9.841], [3.01, 3.944, 6.658], [10.464, 6.344, 6.806], [6.355, 4.455, 5.443], [4.367, 0.51, 7.22], [10.322, 2.727, 13.176], [9.845, 0.014, 11.942], [6.376, 6.363, 9.253], [2.219, 2.569, 6.969], [7.271, 3.165, 5.857], [0.39, 2.653, 9.454], [5.776, 7.863, 9.156], [9.401, 7.14, 5.8], [5.075, 1.674, 8.123], [6.826, 2.001, 15.353], [9.043, 10.051, 23.359], [4.516, 3.466, 15.785], [7.221, 7.495, 20.221], [5.543, 8.587, 21.966], [5.816, 4.078, 19.91], [2.043, 0.81, 21.779], [2.044, 3.336, 21.967], [7.294, 0.844, 23.735], [6.603, 3.489, 16.544], [3.822, 1.968, 20.143], [4.264, 10.027, 19.307], [7.292, 7.469, 22.255], [3.792, 6.095, 23.726], [7.235, 5.11, 19.289], [3.616, 9.945, 17.039], [2.044, 10.052, 23.36], [3.794, 8.903, 23.786], [9.041, 0.805, 21.776], [5.84, 8.52, 19.171], [10.171, 4.266, 15.252], [2.041, 3.117, 14.782], [2.86, 1.373, 17.587], [9.374, 1.09, 18.196], [5.565, 7.006, 16.184], [3.794, 0.845, 23.73], [2.044, 8.585, 21.968], [4.436, 8.105, 17.51], [5.544, 6.061, 21.774], [0.553, 8.313, 18.506], [3.793, 2.22, 22.26], [9.043, 3.33, 21.97], [5.543, 4.804, 23.356], [7.29, 3.655, 23.785], [3.792, 7.471, 22.257], [8.818, 6.405, 19.552], [7.292, 8.903, 23.782], [2.144, 0.732, 19.602], [0.502, 2.045, 19.92], [0.295, 3.652, 23.785], [0.121, 7.206, 20.129], [5.544, 10.054, 23.359], [9.045, 8.582, 21.967], [0.291, 6.093, 23.735], [8.497, 8.231, 16.471], [0.464, 9.898, 19.943], [9.047, 6.054, 21.774], [6.256, 0.129, 15.284], [2.038, 6.059, 21.776], [3.794, 3.654, 23.785], [8.992, 8.718, 18.694], [9.048, 10.44, 19.804], [0.293, 7.465, 22.26], [2.077, 9.585, 18.224], [5.527, 1.118, 19.333], [8.176, 10.191, 15.882], [0.294, 8.902, 23.787], [7.293, 6.096, 23.727], [5.601, 2.918, 18.214], [2.043, 4.803, 23.358], [7.292, 2.217, 22.261], [9.752, 4.494, 19.566], [4.811, 5.609, 17.742], [0.294, 2.217, 22.259], [5.543, 3.337, 21.965], [3.67, 4.716, 19.845], [6.524, 8.473, 15.314], [6.992, 2.375, 20.195], [5.546, 0.811, 21.778], [9.043, 4.802, 23.359], [0.291, 0.842, 23.731], [4.178, 7.408, 20.006], [10.428, 5.853, 15.992], [6.96, 7.494, 17.657], [2.894, 8.892, 15.188], [3.542, 6.159, 18.855], [3.623, 8.221, 10.436], [10.392, 9.146, 16.639], [8.496, 3.404, 17.434], [9.021, 6.824, 15.084], [3.113, 2.287, 15.97], [0.155, 1.607, 15.566], [6.278, 5.232, 15.49], [5.609, 0.109, 17.213], [0.823, 3.547, 17.597], [9.979, 3.107, 18.521], [4.54, 4.754, 14.515], [6.966, 10.16, 19.616], [1.994, 6.628, 18.141], [9.768, 0.408, 16.46], [9.707, 6.501, 13.378], [3.816, 6.487, 15.051], [9.806, 6.643, 17.563], [3.309, 10.186, 13.739], [1.156, 6.689, 14.792]]}, "structure_after_r2SCAN": {"cell_angstrom": [10.5, 10.5, 29.0], "elements": "O Si O O O O O O O O O O O Si Si Si O O Si Si O O O O Si Si O Si Si O Si O Si O O O O Si O Si Si O O O Si O O O O O Si O O O O O O O Si O Si O Si O O Si Si Si Si O O O O Hf O O O Hf O O O Hf O O Hf O O Hf Hf O O Hf O O O O Hf O O O O Hf Hf O Hf O Hf Hf O Hf O O O Hf O O Hf O O Hf O O O Hf Hf O Hf O O O O Hf Hf O O Hf O O O O O Hf O O Ga O O Mo O O O O Ga O O O O Mo Ga O O Ga Ga O O Ga O", "tags": "10011000111011110011001000001110011011000111110101101001111000011100110012112122211122112221111112212122222121121222112122112111221221122111222111111111111111111111111", "positions_angstrom": [[7.348, 9.152, 12.032], [8.002, 7.991, 6.099], [7.133, 3.147, 7.47], [7.972, 6.496, 9.536], [9.47, 2.979, 10.393], [8.863, 3.274, 5.562], [6.727, 7.056, 5.712], [1.797, 2.548, 8.549], [9.55, 5.172, 12.063], [3.2, 4.49, 10.597], [0.748, 4.345, 9.685], [3.029, 1.208, 6.635], [9.703, 8.116, 12.536], [6.034, 10.08, 11.92], [0.249, 3.021, 14.405], [2.269, 7.46, 14.306], [7.755, 9.486, 5.437], [6.931, 1.698, 5.213], [4.644, 4.586, 11.244], [2.121, 8.018, 11.105], [6.109, 5.636, 7.845], [7.339, 0.576, 7.574], [0.853, 1.419, 10.378], [2.779, 5.827, 8.451], [5.842, 5.8, 6.258], [6.678, 1.872, 8.34], [9.803, 2.257, 8.018], [6.895, 0.259, 6.015], [4.67, 8.968, 9.498], [3.737, 0.696, 14.974], [9.292, 3.588, 11.833], [10.271, 7.116, 8.23], [10.006, 3.238, 6.699], [1.199, 9.294, 10.837], [4.485, 5.331, 12.67], [5.298, 10.439, 6.017], [5.743, 5.418, 10.413], [6.645, 2.408, 11.436], [10.113, 4.796, 7.145], [2.876, 5.554, 6.851], [8.895, 7.682, 8.889], [6.978, 1.977, 9.922], [7.706, 3.343, 12.19], [5.351, 10.077, 10.489], [8.945, 9.158, 11.591], [1.777, 0.472, 12.719], [8.03, 8.326, 7.684], [5.181, 3.08, 11.512], [1.516, 6.285, 6.266], [4.943, 9.826, 13.155], [0.761, 0.27, 11.44], [4.183, 9.732, 8.183], [6.53, 1.057, 12.381], [0.881, 2.665, 6.05], [4.234, 6.1, 6.127], [9.075, 8.8, 10.027], [2.463, 8.006, 12.769], [1.575, 6.582, 10.698], [2.028, 5.266, 9.792], [3.01, 3.944, 6.658], [10.464, 6.344, 6.806], [6.355, 4.455, 5.443], [4.367, 0.51, 7.22], [10.235, 2.78, 12.908], [9.684, 0.065, 11.889], [6.383, 6.331, 9.253], [2.219, 2.569, 6.969], [7.271, 3.165, 5.857], [0.322, 2.689, 9.377], [5.728, 7.808, 9.225], [9.401, 7.14, 5.8], [5.075, 1.674, 8.123], [6.565, 2.083, 15.143], [8.672, 10.097, 22.98], [4.265, 3.501, 15.53], [6.884, 7.544, 19.858], [5.171, 8.633, 21.586], [5.42, 4.151, 19.527], [1.672, 0.856, 21.4], [1.672, 3.382, 21.588], [6.922, 0.89, 23.355], [6.331, 3.593, 16.269], [3.471, 2.026, 19.783], [3.944, 10.077, 18.981], [6.921, 7.515, 21.876], [3.42, 6.141, 23.347], [6.894, 5.124, 18.936], [3.343, 9.986, 16.75], [1.672, 10.098, 22.981], [3.423, 8.949, 23.407], [8.67, 0.851, 21.396], [5.525, 8.58, 18.834], [9.919, 4.314, 14.94], [1.857, 3.28, 14.533], [2.564, 1.406, 17.27], [9.067, 1.178, 17.799], [5.309, 7.054, 15.881], [3.422, 0.891, 23.351], [1.672, 8.631, 21.589], [4.141, 8.116, 17.219], [5.172, 6.107, 21.394], [0.232, 8.381, 18.153], [3.421, 2.266, 21.88], [8.671, 3.376, 21.591], [5.172, 4.85, 22.976], [6.918, 3.701, 23.406], [3.42, 7.517, 21.878], [8.465, 6.445, 19.157], [6.92, 8.949, 23.403], [1.814, 0.773, 19.232], [0.152, 2.099, 19.559], [-0.077, 3.698, 23.406], [-0.257, 7.282, 19.768], [5.172, 10.1, 22.98], [8.673, 8.628, 21.588], [-0.081, 6.139, 23.356], [8.195, 8.314, 16.123], [0.113, 9.963, 19.58], [8.675, 6.1, 21.395], [6.003, 0.224, 14.964], [1.666, 6.105, 21.397], [3.422, 3.7, 23.406], [8.661, 8.828, 18.296], [8.713, 10.526, 19.392], [-0.079, 7.511, 21.881], [1.78, 9.623, 17.912], [5.202, 1.171, 18.98], [7.934, 10.277, 15.485], [-0.078, 8.948, 23.407], [6.921, 6.142, 23.347], [5.266, 2.964, 17.873], [1.671, 4.849, 22.979], [6.92, 2.263, 21.881], [9.448, 4.567, 19.249], [4.579, 5.648, 17.466], [-0.078, 2.263, 21.88], [5.171, 3.383, 21.585], [3.276, 4.812, 19.464], [6.267, 8.544, 15.055], [6.633, 2.438, 19.835], [5.174, 0.857, 21.399], [8.672, 4.848, 22.98], [-0.081, 0.888, 23.351], [3.807, 7.484, 19.664], [10.127, 5.879, 15.737], [6.694, 7.514, 17.344], [2.606, 8.914, 15.039], [3.223, 6.254, 18.469], [3.524, 8.289, 10.395], [10.111, 9.203, 16.282], [8.245, 3.529, 17.097], [8.694, 6.828, 14.825], [2.873, 2.311, 15.661], [0.037, 1.686, 15.314], [6.01, 5.303, 15.204], [5.349, 0.12, 16.927], [0.552, 3.699, 17.283], [9.702, 3.204, 18.178], [4.217, 4.794, 14.294], [6.639, 10.217, 19.294], [1.673, 6.709, 17.732], [9.525, 0.476, 16.069], [9.429, 6.509, 13.145], [3.5, 6.506, 14.862], [9.484, 6.703, 17.26], [3.089, 10.098, 13.505], [0.865, 6.734, 14.583]]}, "run_times": ["melt and quench of 2 cells with the learned potential PET-MAD, 64 runs (167 atoms): 2,276 to 6,122 s each on 4 vCPUs (AMD EPYC, Intel Xeon).", "r²SCAN relaxation, 128 runs (167 atoms): 87 to 890 s each on 16 vCPUs (AMD EPYC, Intel Xeon).", "HSE06 single point, 4 runs (167 atoms): 673 to 1,024 s each on 16 vCPUs (AMD EPYC, Intel Xeon)."]}